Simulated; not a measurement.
{"formula": "La2CoTi3O10", "space_group": "I-4m2", "property": "band gap and magnetic moments under pressure", "method": {"name": "r²SCAN+U (U = 2.3 eV on Co and 1.4 eV on Ti), from cells of slightly less and more volume with the shape and atoms relaxed, at 0 K", "program": "dft", "known_error": "In our tests of r²SCAN on nine mostly stiff crystals without moments, the gap's dE/d ln V was on average 1.0 eV from the measured one and its dE/dP 7 meV per GPa, though a soft crystal's error per GPa can be many times that, and those tests say nothing of a magnet's slopes."}, "notes": ["The remaining notes are on the crystal's structure and ground state.", "In our tests on oxides, the gap in r²SCAN with a U missed measured ones by 0.5 eV on average, and was about as often too wide as too narrow.", "r²SCAN+U can choose the wrong magnetic order, or give one to a crystal that really has none."], "structure": {"cell": {"a": 3.819, "c": 27.241}, "sites": [["La", "4e", 0, 0, 0.4204], ["Co", "2c", 0, 0.5, 0.25], ["Ti", "2a", 0, 0, 0], ["Ti", "4e", 0, 0, 0.1561], ["O", "4e", 0, 0, 0.0712], ["O", "4e", 0, 0, 0.2218], ["O", "4f", 0, 0.5, 0.0006], ["O", "4f", 0, 0.5, 0.1415], ["O", "4f", 0, 0.5, 0.6391]], "relaxed_in": "r²SCAN+U (U = 2.3 eV on Co and 1.4 eV on Ti)", "starting_structure": "a calculated one from the Materials Project"}, "values": {"gap_slope_with_pressure_meV_per_GPa": -63.0, "gap_slope_with_log_volume_eV": 9.11, "least_direct_gap_slope_with_log_volume_eV": 9.11, "log_moment_slope_with_log_volume": 0.17, "hydrostatic_bulk_modulus_GPa": 144}, "ground_state": {"method": "r²SCAN+U", "program": "dft", "energy_above_hull_meV_per_atom": 49, "band_gap_eV": 2.45, "magnetic_order": "antiferromagnetic"}, "notes_on_the_results": {"notes": ["With 2% less and more volume (steps of 0.02 in ln V), and the shape and atoms relaxed, in the same magnetic order, the pressure changes by +2.98 and −2.80 GPa, which is a bulk modulus of 144 GPa. Each 1% of volume changes a by 0.16% and c by 0.68%.", "The r²SCAN+U gap changes by −186 meV when squeezed and by +178 meV when stretched, so dE/d ln V is 9.11 eV and dE/dP is −63.0 meV per GPa.", "The gap stays direct, so the least direct gap has nearly the same slope.", "The integral of the spin density's size, which is 0.18 μB per atom, changes by −0.37% when squeezed and by +0.33% when stretched, so d ln m/d ln V is 0.17."]}, "run_times": {"this_property": ["r²SCAN+U relaxation in a fixed cell, 6 runs (32 atoms, 100 k-points, spin-polarised): from 64 s (3 steps) to 3.0 min (6 steps) on 16 vCPUs (AMD EPYC), summing to 14 min.", "r²SCAN+U single point with band energies, 3 runs (32 atoms, 100 k-points, bands at 27 k-points, spin-polarised): 39 to 44 s each on 16 vCPUs (AMD EPYC), summing to 2.0 min.", "Together these used 4.3 vCPU-hours."]}}